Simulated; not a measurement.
{"formula": "Ba5Bi2P", "space_group": "C2/c", "property": "relaxed structure and formation energy", "method": {"name": "r²SCAN+rVV10", "program": "dft"}, "notes": ["A learned potential took the relaxation's first steps, and DFT finished it. No distortion of lower symmetry was looked for, except any that an order of spins or orbitals brings, so the crystal may be unstable against one.", "The values with spin–orbit coupling rest on a further run, with no atom moved and the spins started along c. All the others leave it out.", "The hull is built from a list of measured and predicted phases of these elements, in the same method. Most of those were relaxed by a learned potential and then loosely by DFT, which in a few left the potential's cell as it was.", "Without spin–orbit coupling, which lowers free atoms of Tl, Pb, Bi and Po, the cohesive energy is too high.", "A label such as Ba1 counts that element's sites, in the structure's order.", "The formation energy is relative to bcc Ba, rhombohedral Bi and black P (measured enthalpies usually start from red P or else from white P, which lies higher)."], "caution": "Some of these results are doubtful; see the notes after them.", "structure": {"cell": {"a": 18.837, "b": 8.087, "c": 9.197, "beta": 93.84}, "sites": [["Ba", "4e", 0, 0.0796, 0.25], ["Ba", "8f", 0.0911, 0.3716, 0.9271], ["Ba", "8f", 0.2219, 0.0679, 0.307], ["Bi", "8f", 0.1026, 0.2121, 0.5676], ["P", "4c", 0.25, 0.25, 0]], "relaxed_in": "r²SCAN+rVV10", "before_relaxation": {"source": "a calculated one from the Alexandria database", "space_group": "C2/c", "cell": {"a": 19.287, "b": 8.124, "c": 9.321, "beta": 94.76}, "sites": [["Ba", "4e", 0, 0.0793, 0.25], ["Ba", "8f", 0.0946, 0.3707, 0.9258], ["Ba", "8f", 0.2202, 0.0694, 0.3057], ["Bi", "8f", 0.1015, 0.2124, 0.5672], ["P", "4c", 0.25, 0.25, 0]]}}, "values": {"formation_energy_eV_per_atom": -1.126, "energy_above_hull_meV_per_atom": 58, "cohesive_energy_eV_per_atom": 3.6, "band_gap_eV": 0.0, "states_at_fermi_level_per_eV_per_atom": null, "unenhanced_sommerfeld_coefficient_mJ_per_K2_per_mol_of_atoms": null, "density_g_per_cm3": 5.4, "volume_Å3_per_atom": 43.68, "magnetic_order": "ferromagnetic", "kind_of_order_is_decided_in_this_method": false, "net_moment_μB_per_formula_unit": 0.98, "formation_energy_with_spin_orbit_eV_per_atom": -1.118, "band_gap_with_spin_orbit_eV": 0.0, "states_at_fermi_level_with_spin_orbit_per_eV_per_atom": null, "dimensions_of_bonding": 3, "is_polar": false, "nearest_neighbours_Å": {"Ba–P": 3.15, "Ba–Bi": 3.54}, "neighbours": {"Ba1": "4 Bi (2 at 3.54 and 2 at 3.56 Å) and 6 Ba (2 at 4.18, 2 at 4.24 and 2 at 4.30 Å)", "Ba2": "1 P at 3.18 Å, 3 Bi (1 at 3.57, 1 at 3.61 and 1 at 3.87 Å) and 4 Ba (1 at 4.24, 1 at 4.28 and 2 at 4.30 Å)", "Ba3": "2 P at 3.15 and 3.26 Å (146° apart), 3 Bi (1 at 3.59, 1 at 3.79 and 1 at 3.86 Å) and 5 Ba at 4.18 to 4.44 Å", "Bi": "8 Ba at 3.54 to 3.87 Å", "P": "6 Ba (2 at 3.15, 2 at 3.18 and 2 at 3.26 Å) [PBa₆ octahedron, angles 83 to 97°]"}, "lowest_mixture_of_other_formulas": [{"formula": "Ba5Bi3", "space_group": "P6_3/mcm", "share_of_atoms": 0.5, "formation_energy_eV_per_atom": -1.155, "structure_is_from": "the Materials Project"}, {"formula": "Ba5BiP2", "space_group": "I4/mcm", "share_of_atoms": 0.5, "formation_energy_eV_per_atom": -1.207, "structure_is_by_analogy": true}], "energy_above_that_mixture_meV_per_atom": 54}, "notes_on_the_results": {"notes": ["The crystal lies 58 meV per atom above another structure of this formula, one built by analogy with a form of Ba₅Bi₂As, in space group Pnma. That structure has a formation energy of −1.184 eV per atom and 40.9 Å³ per atom, and is listed with 32 atoms in its primitive cell. On its own mesh of k-points, that structure's gap is 0.2 eV in r²SCAN+rVV10 (a full calculation may find another magnetic order, and a gap that differs by about 1 eV).", "The relaxed crystal is itself among the listed phases, one from Alexandria.", "The magnetic order is undecided, since a rougher run with opposed spins, which are slight within the atomic spheres, ended near or below parallel spins and wasn't followed up. DFT often gives a metal weak moments that the real one lacks, so this one's may not be real.", "It has no gap, as the valence and conduction bands overlap, by at least 0.15 eV.", "With spin–orbit coupling it has no gap, as the valence and conduction bands, of both spins together, overlap by at least 0.10 eV. Without it there is none, as they overlap by at least 0.10 eV. The two overlaps come from different k-points, so a change in them needn't all be the coupling's.", "Its bands, in r²SCAN+rVV10, touch or overlap only slightly, and that functional can close a real gap.", "No value is given for the states at the Fermi level or the Sommerfeld coefficient, since the states vary too steeply with energy there for an average to describe them."], "on_the_method": {"known_error": "On compounds with a large volume per atom in our tests, it missed measured formation enthalpies by 0.06 eV per atom and volumes by 1.7% on average. Its competing phases and elements may have used any of our builds. Put on one zero, their energies agreed within 0.13 meV per atom in nine of ten, but about one magnetic run in fifty ended in another state."}}, "run_times": {"relaxation_and_ground_state": ["The learned potential PET-MAD, first guess at the structure, which DFT may not use (16 atoms): 18 s on 4 vCPUs (AMD EPYC).", "r²SCAN+rVV10 single point (16 atoms, 15 k-points, spin-polarised): 31 s on 4 vCPUs (Intel Xeon 6975P-C).", "r²SCAN+rVV10 relaxation, 2 runs (16 atoms): 14 s (144 k-points, 2 steps) and 41 s (60 k-points, spin-polarised, 7 steps) on 16 vCPUs (AMD EPYC).", "r²SCAN+rVV10 relaxation (16 atoms, 144 k-points, spin-polarised, 2 steps): 4 s on one H100 GPU.", "r²SCAN+rVV10 relaxation (16 atoms, 60 k-points, 5 steps): 1.9 min on 4 vCPUs (Intel Xeon Platinum 8488C).", "r²SCAN+rVV10 single point, 8 runs (light settings): from 10 s (16 atoms, 90 k-points) to 42 s (32 atoms, 50 k-points, spin-polarised) on 16 vCPUs (AMD EPYC), summing to 3.5 min.", "r²SCAN+rVV10 single point with band energies, 2 runs (16 atoms, 144 k-points, spin-polarised): 4 s (bands at 30 k-points) and 5 s (bands at 110 k-points) on one H100 GPU.", "r²SCAN+rVV10 single point with band energies, 3 runs (16 atoms, 144 k-points, spin-polarised): from 52 s to 73 s (both of those: bands at 15 k-points) on 16 vCPUs, summing to 3.2 min.", "r²SCAN+rVV10 single point with density of states (16 atoms, 36 k-points, 288-point k-mesh for the density of states, spin-polarised): 4 s on one H100 GPU.", "r²SCAN+rVV10+SOC single point with density of states (16 atoms, 36 k-points, 288-point k-mesh for the density of states): 34 s on one H100 GPU.", "r²SCAN+rVV10+SOC single point with band energies (16 atoms, 36 k-points, bands at 15 k-points): 3.6 min on 16 vCPUs (AMD EPYC).", "Together these used 3.2 vCPU-hours and 51 s of an H100."]}}